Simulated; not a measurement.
{"formula": "Li5InCl8", "space_group": "F-43m", "property": "orbital make-up of the electronic states", "method": {"name": "r²SCAN, with Löwdin's projections of the states", "program": "our DFT code", "known_error": "In our tests on 61 crystals, our DFT code and VASP agreed within 0.05 eV on a centre and 1 point on a share nine times in ten, but another choice of orbitals often changes a share by 10 to 60% of itself, and typically moves a centre by 0.1 eV, or by 0.3 for an early metal's d and 0.7 for a metal's p."}, "notes": ["Our DFT code projects the states on free atoms' orbitals, made orthogonal by Löwdin's method, and our own script averages over energy, so counts and shares are approximate.", "A shell's centre is the mean energy of the middle 80% of its filled states, over all its element's atoms, and its marks are the means around their 10% and 90% points. Its count includes its share of the bonds, so a formally empty shell has one too.", "Energies are from the valence-band top, and states are counted down to −17 eV. A shell may have gaps between its marks, so its centre is a mean and needn't be a level. Weight in a distant band can pull a mark far out, and the centre too.", "The shares of the highest filled and the lowest empty state are means over any states that are degenerate with them. Those within 0.3 eV can differ, since a flatter band nearby can outweigh that state.", "The rest of the states lies in shells that aren't named, such as most elements' outer s, or in no orbital, as between the atoms. Most metals' empty p shells aren't projected on, so their neighbours' counts and shares take in part of that weight.", "These states are calculated without spin–orbit coupling, which would split In 5p.", "The remaining notes are on the crystal's structure and ground state.", "The gap of a halide in r²SCAN is typically 25 to 35% too narrow, by our tests."], "values": {"filled_shells": {"In 5s": {"electrons_per_atom": 0.8, "centre_eV": -6.48, "lower_mark_eV": -14.6, "upper_mark_eV": -4.7}, "In 5p": {"electrons_per_atom": 1.3, "centre_eV": null, "lower_mark_eV": null, "upper_mark_eV": -2.2}, "Cl 3p": {"electrons_per_atom": 5.6, "centre_eV": -1.32, "lower_mark_eV": -2.9, "upper_mark_eV": -0.2}}, "shares_within_0.3_eV_of_the_valence_band_top_percent": {"Cl 3p": 99, "the rest": 1}, "shares_within_0.3_eV_of_the_conduction_band_bottom_percent": {"In 5s": 52, "Cl 3p": 28, "the rest": 19}, "shares_of_the_highest_filled_state_percent": {"Cl 3p": 99, "the rest": 1}, "shares_of_the_lowest_empty_state_percent": {"In 5s": 53, "Cl 3p": 26, "the rest": 21}}, "structure": {"cell": {"a": 10.545}, "sites": [["Li", "4a", 0, 0, 0], ["Li", "16e", 0.6417, 0.6417, 0.6417], ["In", "4c", 0.25, 0.25, 0.25], ["Cl", "16e", 0.3811, 0.3811, 0.3811], ["Cl", "16e", 0.8701, 0.8701, 0.8701]], "relaxed_in": "r²SCAN", "starting_structure": "a calculated one from the Alexandria database"}, "ground_state": {"method": "r²SCAN", "program": "our DFT code", "energy_above_hull_meV_per_atom": 47, "magnetic_order": "none"}, "notes_on_the_results": {"notes": ["Part of In 5p lies far down, among the s bands, which pull its lower mark down to −15.0 eV, and can pull its centre too, which comes out at −6.55 eV, so neither is given as a value."]}, "run_times": {"this_property": ["Our DFT code, r²SCAN single point with density of states (14 atoms, 4×4×4 k-mesh, 9×9×9 k-mesh for the density of states): 9 s on 16 vCPUs (Intel Xeon)."]}}